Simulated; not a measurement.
{"formula": "TaV8W3", "space_group": "P3m1", "property": "relaxed structure and formation energy", "method": {"name": "r²SCAN", "program": "dft", "known_error": "On alloys and other crystals with few anions or none in our tests, it missed measured formation enthalpies by 0.05 eV per atom and volumes by 1.5% on average. Its competing phases and elements may have used any of our builds. Put on one zero, their energies agreed within 0.13 meV per atom in nine of ten, but about one magnetic run in fifty ended in another state."}, "notes": ["A learned potential took the relaxation's first steps, and DFT finished it. No distortion of lower symmetry was looked for, except any that an order of spins or orbitals brings, so the crystal may be unstable against one.", "The values with spin–orbit coupling rest on a further run, with no atom moved. All the others leave it out.", "The hull is built from a list of measured and predicted phases of these elements, in the same method. Most of those were relaxed by a learned potential and then loosely by DFT, which in a few left the potential's cell as it was.", "In our tests the cohesive energies of 22 transition metals missed by 0.4 eV per atom on average, and a compound carries its elements' errors in proportion.", "The states at the Fermi level are averaged over about 0.1 eV.", "A label such as V1 counts that element's sites, in the structure's order.", "The formation energy is relative to bcc Ta, bcc V and bcc W.", "Our list of phases has no other structure of this formula, so none was compared."], "values": {"formation_energy_eV_per_atom": -0.069, "energy_above_hull_meV_per_atom": 26, "cohesive_energy_eV_per_atom": 5.84, "band_gap_eV": 0.0, "states_at_fermi_level_per_eV_per_atom": 0.53, "unenhanced_sommerfeld_coefficient_mJ_per_K2_per_mol_of_atoms": 1.25, "density_g_per_cm3": 11.04, "volume_Å3_per_atom": 14.29, "magnetic_order": "none", "formation_energy_with_spin_orbit_eV_per_atom": -0.062, "band_gap_with_spin_orbit_eV": 0.0, "states_at_fermi_level_with_spin_orbit_per_eV_per_atom": 0.54, "dimensions_of_bonding": 3, "is_polar": true, "nearest_neighbours_Å": {"V–V": 2.44, "V–W": 2.85, "Ta–V": 2.9}, "neighbours": {"Ta": "12 V (6 at 2.90 and 6 at 2.92 Å) and 4 W (3 at 3.03 and 1 at 3.05 Å)", "V1": "6 V at 2.50 Å, 3 W at 2.90 Å and 3 Ta at 2.90 Å [icosahedron]", "V2": "6 V at 2.47 Å and 6 W at 2.90 Å [icosahedron]", "V3": "6 V at 2.44 to 2.52 Å, 5 W (1 at 2.85, 2 at 2.90 and 2 at 2.92 Å) and 1 Ta at 2.90 Å [icosahedron]", "V4": "6 V at 2.44 to 2.51 Å, 4 W (1 at 2.86 and 3 at 2.90 Å) and 2 Ta at 2.92 Å [icosahedron]", "W1": "12 V (3 at 2.85 and 9 at 2.90 Å), 3 W at 3.02 Å and 1 Ta at 3.05 Å", "W2": "12 V (6 at 2.90 and 6 at 2.92 Å), 3 Ta at 3.03 Å and 1 W at 3.05 Å", "W3": "12 V (3 at 2.86 and 9 at 2.90 Å) and 4 W (3 at 3.02 and 1 at 3.05 Å)"}, "lowest_mixture_of_other_formulas": [{"formula": "V2W", "space_group": "P-3m1", "share_of_atoms": 0.5, "formation_energy_eV_per_atom": -0.06, "structure_is_from": "Alexandria"}, {"formula": "TaV4W", "space_group": "F-43m", "share_of_atoms": 0.5, "formation_energy_eV_per_atom": -0.13, "structure_is_from": "OQMD"}], "energy_above_that_mixture_meV_per_atom": 26}, "structure": {"cell": {"a": 4.954, "c": 8.072}, "sites": [["Ta", "1a", 0, 0, 0], ["V", "1b", "1/3", "2/3", 0.0621], ["V", "1b", "1/3", "2/3", 0.5612], ["V", "3d", 0.164, 0.836, 0.3142], ["V", "3d", 0.5026, 0.4974, 0.8093], ["W", "1a", 0, 0, 0.6219], ["W", "1c", "2/3", "1/3", 0.1235], ["W", "1c", "2/3", "1/3", 0.5011]], "relaxed_in": "r²SCAN", "before_relaxation": {"source": "a calculated one from the Alexandria database", "space_group": "P3m1", "cell": {"a": 4.98, "c": 8.12}, "sites": [["Ta", "1a", 0, 0, 0], ["V", "1b", "1/3", "2/3", 0.0622], ["V", "1b", "1/3", "2/3", 0.5612], ["V", "3d", 0.1637, 0.8363, 0.3142], ["V", "3d", 0.5028, 0.4972, 0.8094], ["W", "1a", 0, 0, 0.6218], ["W", "1c", "2/3", "1/3", 0.1237], ["W", "1c", "2/3", "1/3", 0.5011]]}}, "notes_on_the_results": {"notes": ["No lower state came from starting with parallel or opposed spins."]}, "run_times": {"relaxation_and_ground_state": ["The learned potential PET-OMat, first guess at the structure, which DFT may not use (12 atoms): 10 s on 4 vCPUs (AMD EPYC).", "r²SCAN single point, 15 runs (12 atoms): from 12 s (288 k-points, light settings) to 37 s (600 k-points) on 4 vCPUs (AMD EPYC), summing to 7.2 min.", "r²SCAN single point, 6 runs (spin-polarised, light settings): from 20 s (24 atoms, 144 k-points) to 48 s (24 atoms, 120 k-points) on 16 vCPUs (AMD EPYC), summing to 3.2 min.", "r²SCAN relaxation (12 atoms, 288 k-points, 5 steps): 13 s on 16 vCPUs (AMD EPYC).", "r²SCAN single point with band energies (12 atoms, 320 k-points, bands at 173 k-points): 17 s on 16 vCPUs (AMD EPYC).", "r²SCAN single point with density of states (12 atoms, 144 k-points, 1,152-point k-mesh for the density of states): 12 s on 16 vCPUs (AMD EPYC).", "r²SCAN+SOC single point with density of states (12 atoms, 144 k-points, 1,152-point k-mesh for the density of states): 52 s on 16 vCPUs (AMD EPYC).", "Together these used 1.8 vCPU-hours."]}}